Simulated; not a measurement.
{"formula": "K8OI3Cl3", "space_group": "R-3m", "property": "orbital make-up of the electronic states", "method": {"name": "r²SCAN+rVV10, with Löwdin's projections of the states", "program": "our DFT code", "known_error": "In our tests on 61 crystals, our DFT code and VASP agreed within 0.05 eV on a centre and 1 point on a share nine times in ten, but another choice of orbitals often changes a share by 10 to 60% of itself, and typically moves a centre by 0.1 eV, or by 0.3 for an early metal's d and 0.7 for a metal's p."}, "notes": ["Our DFT code projects the states on free atoms' orbitals, made orthogonal by Löwdin's method, and our own script averages over energy, so counts and shares are approximate.", "A shell's centre is the mean energy of the middle 80% of its filled states, over all its element's atoms, and its marks are the means around their 10% and 90% points. Its count includes its share of the bonds, so a formally empty shell has one too.", "What a shell has below the lowest energy that is counted, as in the 2s bands of N, O and F, is left out, so its count can be short.", "Energies are from the valence-band top, and states are counted down to −12 eV, or −17 for K 3p. A shell may have gaps between its marks, so its centre is a mean and needn't be a level. Weight in a distant band can pull a mark far out, and the centre too.", "The shares of the highest filled and the lowest empty state are means over any states that are degenerate with them. Those within 0.3 eV can differ, since a flatter band nearby can outweigh that state.", "These states are calculated without spin–orbit coupling, which would split I 5p.", "The remaining notes are on the crystal's structure and ground state.", "The gap in r²SCAN+rVV10 is typically 20 to 30% too narrow, by our tests."], "caution": "Some of these results are doubtful; see the notes after them.", "values": {"filled_shells": {"K 3p": {"electrons_per_atom": 6.0, "centre_eV": -13.73, "lower_mark_eV": -14.0, "upper_mark_eV": -13.5}, "O 2p": {"electrons_per_atom": 5.4, "centre_eV": -0.05, "lower_mark_eV": -0.1, "upper_mark_eV": 0.0}, "I 5p": {"electrons_per_atom": 5.7, "centre_eV": -2.35, "lower_mark_eV": -2.8, "upper_mark_eV": -1.8}, "Cl 3p": {"electrons_per_atom": 5.8, "centre_eV": -3.48, "lower_mark_eV": -3.7, "upper_mark_eV": -3.3}}, "shares_within_0.3_eV_of_the_valence_band_top_percent": {"O 2p": 90, "I 5p": 1, "the rest": 9}, "shares_within_0.3_eV_of_the_conduction_band_bottom_percent": {"I 5p": 1, "Cl 3p": 1, "O 2p": 1, "the rest": 98}, "shares_of_the_highest_filled_state_percent": {"O 2p": 90, "I 5p": 1, "the rest": 8}, "shares_of_the_lowest_empty_state_percent": {"the rest": 100}}, "structure": {"cell": {"a": 9.034, "c": 23.659}, "sites": [["K", "6c", 0, 0, 0.2609], ["K", "18h", 0.14, 0.86, 0.0616], ["O", "3a", 0, 0, 0], ["I", "9d", 0.5, 0, 0.5], ["Cl", "9e", 0.5, 0, 0]], "relaxed_in": "r²SCAN+rVV10", "starting_structure": "a calculated one from the Alexandria database"}, "ground_state": {"method": "r²SCAN+rVV10", "program": "our DFT code", "energy_above_hull_meV_per_atom": 47, "magnetic_order": "none"}, "notes_on_the_results": {"notes": ["The highest energy at which K 3p holds most of the states is −13.14 eV, and the next band begins 0.70 eV above that.", "The rest of the states lies in shells that aren't named, such as most elements' outer s, or in no orbital, as between the atoms. At the conduction-band bottom it is so large that the named shells are a poor description. Most metals' empty p shells aren't projected on, so their neighbours' counts and shares take in part of that weight."]}, "run_times": {"this_property": ["Our DFT code, r²SCAN+rVV10 single point with density of states (15 atoms, 4×4×4 k-mesh, 8×8×8 k-mesh for the density of states): 49 s on 16 vCPUs (Intel Xeon)."]}}